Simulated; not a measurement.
{"formula": "Ba3SrBiO6", "space_group": "R-3", "property": "lattice thermal conductivity", "of": {"temperature_K": 600}, "method": {"name": "the phonons' Boltzmann equation with three-phonon, four-phonon and isotope scattering, and wave-like tunnelling between branches, on forces from r²SCAN", "program": "The DFT code, phono3py 4.13 and FourPhonon 1.3, with our own scripts for the force constants", "known_error": "In our tests near 300 K, some in PBEsol, crystals that were too anharmonic for this method or had imaginary modes came out at 0.3 to 4 times the measured value."}, "notes": ["Ba and Sr are ordered here on sites with like surroundings, over which a real sample may mix them at random. The conductivity is the ordered model's. Scattering by disorder is left out, so the disordered alloy's may be several times lower, above all where it mixes unlike masses.", "An element's sites are numbered in the order in which the structure lists them.", "Wavevectors q are in the reciprocal axes of the conventional cell.", "The vibrations are calculated without spin–orbit coupling, which can shift them with such heavy atoms."], "caution": "Some of these results are doubtful; see the notes after them.", "values": {"conductivity_W_per_m_K": null}, "structure": {"cell": {"a": 10.605, "c": 12.554}, "sites": [["Ba", "18f", 0.0043, 0.3608, 0.2489], ["Sr", "6c", 0, 0, 0.2524], ["Bi", "3a", 0, 0, 0], ["Bi", "3b", 0, 0, 0.5], ["O", "18f", 0.0183, 0.1858, 0.3837], ["O", "18f", 0.0273, 0.8525, 0.899]], "relaxed_in": "r²SCAN", "starting_structure": "a guess, made by putting other elements into another crystal's structure, and relaxing or resizing it with learned potentials"}, "ground_state": {"method": "r²SCAN", "program": "dft", "energy_above_hull_meV_per_atom": 7, "magnetic_order": "none"}, "notes_on_the_results": {"notes": ["The conductivity isn't settled, since at 600 K the calculated widths of its phonons are on average 14.9% of their frequencies, and we trust this perturbation theory only up to 8%. Without four-phonon scattering, whose calculated rates are unsure once they are so high, the mean width would be 9.1%. The fitted force constants give no imaginary phonon.", "The solution itself came to 0.91 W/(m K), as a mean over directions. That and the figures below may be far off, and count as no values. In our tests, crystals that were too anharmonic mostly came out at 0.4 to 0.9 times their measured conductivities, but CuI at 4 times. The force constants were fitted to the forces in 64 randomly displaced supercells, with Born charges found by perturbation theory with r²SCAN.", "By direction, the solution came to 0.86 W/(m K) in the plane of a and b, and 1.02 along c.", "The heat capacity is 2.17 MJ/(m³ K). In displacements as large as classical thermal motion's, the cubic forces are 24% of the harmonic ones. The strongest bonds set that figure, which says little of a loosely held atom. Over all the modes, most of which carry little heat, the phonons' widths are on average 14.9% of their frequencies, and would be 9.1% without four-phonon scattering. Four-phonon collisions make 30% of the scattering of those that carry the heat.", "Half of the heat is carried by phonons below 37 cm⁻¹, and nine tenths below 248, in a spectrum that reaches 513. Half is carried by free paths of over 4.8 nm, in modes that hold 0.53% of the heat capacity. Half is carried by phonons that are faster than 2.1 km/s, and half by those that live longer than 2.3 ps. These medians follow whichever modes still carry the heat, so more scattering can raise them.", "By frequency, in steps of 50 cm⁻¹ from zero, the shares of the heat are 64, 16, 5, 3, 3, 2, 3 and 3%, with 3% above 400. By branch, counted from the lowest at each wavevector, the first 6 carry 21, 29, 20, 3, 2 and 1%, and the other 60 together 26%.", "These are the 8 modes with the largest shares of the heat on this mesh of 375 wavevectors, each with its number of equivalent wavevectors, its frequency, speed and lifetime, and their joint share: branch 3 at q = (1/5, 0, 0), ×6, 30 cm⁻¹, 4.0 km/s, 3.7 ps, 6.1%; branch 2 at q = (1/5, 0, 0), ×6, 16 cm⁻¹, 2.2 km/s, 9.4 ps, 4.8%; branch 3 at q = (0, 0, 1/5), ×2, 26 cm⁻¹, 4.7 km/s, 8.1 ps, 4.3%; branch 1 at q = (1/5, 0, 0), ×6, 15 cm⁻¹, 2.1 km/s, 9.2 ps, 4.2%; branch 3 at q = (0, 1/5, 1/5), ×6, 37 cm⁻¹, 4.0 km/s, 2.9 ps, 3.7%; branch 2 at q = (0, 1/5, 1/5), ×6, 24 cm⁻¹, 2.5 km/s, 7.1 ps, 3.7%; branch 2 at q = (1/5, 0, 1/5), ×6, 23 cm⁻¹, 2.5 km/s, 6.3 ps, 3.1%; branch 3 at q = (1/5, 0, 1/5), ×6, 38 cm⁻¹, 3.8 km/s, 2.3 ps, 2.6%. The modes nearest Γ also stand for the longer waves that the mesh misses, so their shares, and those of the lowest frequencies, depend on the mesh. The four-phonon rates are sampled at random, so the lifetime and share of a mode that is scattered mostly that way can be far off.", "It would be 18% higher without four-phonon scattering, the same with one isotope of each element, and the same by relaxation times. Tunnelling between modes gives 65% of it, or 0.60 W/(m K), which is left out of the shares of the heat above. Our own correction for the longest sound waves, which phono3py's mesh samples poorly, gives 5% of the conductivity. In grains of 100 nm, whose walls scatter every phonon, it is 0.88 W/(m K), or 97% as much. That includes 0.60 W/(m K) of tunnelling, which was calculated again with the walls' scattering added to the modes' widths. Of the heat in those grains, tunnelling aside, half is carried below 38 cm⁻¹ and nine tenths below 276, and the lowest three branches carry 66%. With tunnelling, the conductivity within such a grain is 0.83 W/(m K) along a, 0.83 along b and 0.98 along c. Tunnelling isn't calculated again for the mean values without four-phonon scattering and with one isotope of each element, but is held at 0.60 W/(m K).", "By the fitted force constants, the lowest optical mode at Γ is 54 cm⁻¹, moving the atoms mostly perpendicular to c, with 48% of its kinetic energy on Ba, 33% on Bi (24% on Bi2) and 15% on O (12% on O1); and the lowest mode of the waves that double the cell, at q = (1/2, 0, 1/2), is 36 cm⁻¹, moving the atoms mostly perpendicular to c, with 48% of its kinetic energy on Ba, 25% on Bi (25% on Bi2), 16% on O (14% on O1) and 11% on Sr. Under 40 cm⁻¹ the fit can be off by tens of cm⁻¹, and can hide a weak instability. A mode can be low because its atoms are heavy, so these shares needn't show which atom is held most loosely.", "At 600 K its phonons are strongly damped. Heat then also shifts their frequencies, which is left out, and can change the value by a third or more.", "A separate calculation of its harmonic spectrum, by frozen waves, found no imaginary mode at its own wavevectors.", "The remaining notes are on the crystal's structure and ground state.", "At its size, the gap in r²SCAN is typically 20 to 40% too narrow, by our tests, and can be under half the real one."]}, "run_times": {"this_property": ["Drawing of randomly displaced supercells: 2 s on 4 vCPUs (AMD EPYC).", "r²SCAN single point, 68 runs: from 13 s (66 atoms, 6 k-points) to 65 s (110 atoms, 12 k-points) on 16 vCPUs (AMD EPYC), summing to 27 min.", "r²SCAN DFPT permittivity and Born charges with their ground state (22 atoms, 54 k-points, further k-points of its own for the field's response): 22 s on 16 vCPUs (AMD EPYC).", "phono3py and FourPhonon, phonon Boltzmann transport with three-phonon scattering and randomly sampled four-phonon processes, after a fit of force constants to given forces (22 atoms, 375 three-phonon q-points): 7.8 min on 16 vCPUs (AMD EPYC).", "Together these used 9.5 vCPU-hours."]}}